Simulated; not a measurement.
{"formula": "Y5Al2Sn", "space_group": "I4/mcm", "property": "Mössbauer parameters", "of": {"nucleus": "119Sn"}, "method": {"name": "r²SCAN", "program": "dft", "known_error": "In our tests its isomer shifts missed 27 measured ones by 0.12 mm/s on average, and its splittings were typically a quarter off, and too large for tin(II)."}, "notes": ["The parameters are for atoms at rest. Velocities are for the γ ray of 23.87 keV. The splitting has the sign of eQVzz, for the excited level's tabulated quadrupole moment Q of −132 mb (Stone, IAEA, INDC(NDS)-0833, 2021).", "The hyperfine field rests on the calculated magnetic order, leaves out its orbital and dipolar parts, and isn't given as a value. At Sb in Pd₂MnSb it was 15% too large (Phys. Rev. C 13, OSTI 7362589).", "The isomer shift is against CaSnO₃ or SnO₂, from the density at the nucleus by a straight line that is fitted to the measured shifts of 27 sites. How well it ranks similar crystals hasn't been tested.", "Spin–orbit coupling is left out, which can move the gradients at and beside Sn. In our tests it moved some heavy elements' by next to nothing, and Bi's in Bi₂Se₃ by over half.", "The gradients are those of the magnetic state, whose order, uneven filling of the orbitals or slight distortion can give a site a gradient or an asymmetry that the structure's symmetry forbids."], "caution": "The crystal's structure or ground state is in some doubt; see the notes after the results.", "structure": {"cell": {"a": 7.979, "c": 13.802}, "sites": [["Y", "4c", 0, 0, 0], ["Y", "16l", 0.1653, 0.6653, 0.1456], ["Al", "8h", 0.3755, 0.8755, 0], ["Sn", "4a", 0, 0, 0.25]], "relaxed_in": "r²SCAN", "starting_structure": "a calculated one from the Alexandria database"}, "values": {"sites": {"Sn": {"isomer_shift_mm_per_s": 1.7, "quadrupole_splitting_mm_per_s": -0.12, "Vzz_1e21_V_per_m2": 1.39, "asymmetry": 0, "Vzz_axis": "along c (towards a neighbouring Y)", "contact_hyperfine_field_T": null}}}, "ground_state": {"method": "r²SCAN", "program": "dft", "energy_above_hull_meV_per_atom": 0, "magnetic_order": "ferromagnetic", "kind_of_order_is_decided_in_this_method": false}, "notes_on_the_results": {"notes": ["At Sn the calculation gives a contact hyperfine field of −1.7 T, counted as positive along the crystal's net spin moment.", "By Löwdin's projections, Sn's valence shell holds 1.36 s and 3.41 p electrons, of which the p orbital along the axis of Vzz holds 1.13 electrons, and the two across it 1.14 each on average. These counts move charge from anions to cations, so they compare only between sites with like neighbours, and to about 0.03 electron. In our tests an imbalance of under 0.2 electron followed the gradient poorly. In a few test crystals an s electron was worth about +3.6 mm/s of shift, and a p electron −0.4.", "The remaining notes are on the crystal's structure and ground state.", "The magnetic order is undecided, since the lowest states are too close to rank with confidence. DFT often gives a metal weak moments that the real one lacks, so this one's may not be real."]}, "run_times": {"this_property": ["r²SCAN single point with electric field gradients, 2 runs (16 atoms, spin-polarised): 34 s (200 k-points) and 54 s (432 k-points) on 16 vCPUs (AMD EPYC).", "r²SCAN single point (16 atoms, 200 k-points, spin-polarised): 43 s on 16 vCPUs (AMD EPYC).", "Together these used 35 vCPU-minutes."]}}